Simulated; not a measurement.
{"formula": "RbLi2F3", "space_group": "I4/mmm", "property": "relaxed structure and formation energy", "method": {"name": "r²SCAN", "program": "dft", "known_error": "On oxides and halides in our tests, it missed measured formation enthalpies by 0.07 eV per atom and volumes by 1% on average. Its competing phases and elements may have used any of our builds. Put on one zero, their energies agreed within 0.13 meV per atom in nine of ten, but about one magnetic run in fifty ended in another state."}, "notes": ["A learned potential took the relaxation's first steps, and DFT finished it. No distortion of lower symmetry was looked for, except any that an order of spins or orbitals brings, so the crystal may be unstable against one.", "The hull is built from a list of measured and predicted phases of these elements, in the same method. Most of those were relaxed by a learned potential and then loosely by DFT, which in a few left the potential's cell as it was.", "A label such as F1 counts that element's sites, in the structure's order.", "The formation energy is relative to bcc Rb, bcc Li and F₂ molecules.", "Our list of phases has no other structure of this formula, so none was compared.", "The gap of a halide in r²SCAN is typically 25 to 35% too narrow, by our tests."], "values": {"formation_energy_eV_per_atom": -3.054, "energy_above_hull_meV_per_atom": 17, "cohesive_energy_eV_per_atom": 4.14, "band_gap_eV": 8.24, "gap_is_direct": false, "least_direct_gap_eV": 8.4, "density_g_per_cm3": 3.57, "volume_Å3_per_atom": 12.12, "magnetic_order": "none", "dimensions_of_bonding": 3, "is_polar": false, "nearest_neighbours_Å": {"Li–F": 1.88, "Rb–F": 2.73}, "neighbours": {"Rb": "12 F (4 at 2.73 and 8 at 3.11 Å) and 2 Li at 3.01 Å [distorted RbF₁₂ cuboctahedron]", "Li": "5 F (1 at 1.88 and 4 at 2.01 Å) [LiF₅ square pyramid]", "F1": "2 Li at 1.88 Å (180° apart) and 4 Rb at 2.73 Å", "F2": "4 Li at 2.01 Å and 4 Rb at 3.11 Å"}, "shortest_distances_of_other_pairs_Å": {"Li–Li": 2.95, "Rb–Rb": 3.86}, "lowest_mixture_of_other_formulas": [{"formula": "LiF", "space_group": "Fm-3m", "share_of_atoms": 0.667, "formation_energy_eV_per_atom": -3.171, "structure_is_from": "the Materials Project"}, {"formula": "RbF", "space_group": "Fm-3m", "share_of_atoms": 0.333, "formation_energy_eV_per_atom": -2.87, "structure_is_from": "the Materials Project"}], "energy_above_that_mixture_meV_per_atom": 17}, "structure": {"cell": {"a": 3.858, "c": 9.776}, "sites": [["Rb", "2a", 0, 0, 0], ["Li", "4e", 0, 0, 0.3077], ["F", "2b", 0, 0, 0.5], ["F", "4d", 0, 0.5, 0.25]], "relaxed_in": "r²SCAN", "before_relaxation": {"source": "a calculated one from the Alexandria database", "space_group": "I4/mmm", "cell": {"a": 3.919, "c": 10.096}, "sites": [["Rb", "2a", 0, 0, 0], ["Li", "4e", 0, 0, 0.3089], ["F", "2b", 0, 0, 0.5], ["F", "4d", 0, 0.5, 0.25]]}}, "notes_on_the_results": {"notes": ["Through its 5 F, Li shares edges with 4 Li, and corners with 5 Li (Li–F–Li 147 to 180°). That count leaves out Rb.", "The relaxed crystal is itself among the listed phases, one from Alexandria.", "No moments survive from a start with parallel spins.", "The band gap is indirect, from the zone-boundary point k = (0.5, 0.5, 0) to Γ. The least direct gap lies at Γ. Here k is in the reciprocal axes of the conventional cell."]}, "run_times": {"relaxation_and_ground_state": ["The learned potential PET-MAD, first guess at the structure, which DFT may not use (6 atoms): 9 s on 4 vCPUs (AMD EPYC).", "r²SCAN single point, 2 runs (6 atoms): 7 s (147 k-points, spin-polarised) and 7 s (512 k-points) on 4 vCPUs (Intel Xeon).", "r²SCAN relaxation (6 atoms, 147 k-points, 6 steps): 9 s on 4 vCPUs (Intel Xeon).", "r²SCAN single point with band energies, 2 runs (6 atoms, 147 k-points): 6 s (bands at 7 k-points) and 8 s (bands at 99 k-points) on 4 vCPUs (Intel Xeon).", "Together these used 3.1 vCPU-minutes."]}}